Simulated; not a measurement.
{"what": "The passage of one Co atom through monolayer 1T-PtS₂ with two S vacancies, one in each face and as close as they can be.", "series": ["Metals through monolayer 1T-PtS₂ with two S vacancies, one in each face and as close as they can be (the metal changes)", "Co through openings in monolayer 1T-PtS₂ (the opening changes)", "Co through sheets with two chalcogen vacancies, one in each face and as close as they can be (the sheet changes)"], "method": "Plane-wave PAW DFT in our DFT code, with a smooth cutoff about 570 eV, Gaussian smearing of 0.01 eV, a dipole correction and a search for lower electronic states at each minimum and top. Structures, and every value that names no other method, are from r²SCAN+rVV10 on Γ alone, at its own lattice constant. The values of HSE06+rVV10, rev-vdW-DF2, RPBE are single points at those structures, and not their own minima or saddles. HSE06's rVV10 has our DFT code's own fitted damping. RPBE has no dispersion. Each value under energies includes the change that r²SCAN+rVV10 gave on a Γ-centred 3×3 k-mesh. The periodic cell is neutral, with one guest, and the sheet free-standing, with no substrate, metal film or field. Energies are static, with no zero-point or thermal terms, and with collinear spin and no spin–orbit coupling.", "search": "The learned potential PET-MAD-S 1.6 proposed the structures: it dropped the atom on up to ten spots of each face (or of one, where they're alike) and put it at 16 random places in the sheet, all within 3.3 Å of the defect's middle, and relaxed 14 ways through, of which 2 had their minima relaxed in DFT. The minima and tops given here were then relaxed in r²SCAN+rVV10, with every atom free and the cell fixed, the tops by a climbing elastic band. The atom was also dropped into the widest channel, and straight over the potential's best landing, in r²SCAN+rVV10 itself. The path is the lowest over all those hops, which may be joined through copies by symmetry. Hops that looked far lower than the highest weren't climbed. No path was tried on which the atom stays behind in place of one of the sheet's, so a lower route may exist. Bands were split at their relaxed dips, which then count as stops.", "lab_check": "The barriers are unchecked, as we found no measured one for a metal's passage through a known opening. Against related measurements, mostly on supported sheets or bulk crystals, r²SCAN+rVV10 missed two of our marks. Taking a top under the free atom's energy plus 0.3 eV as passable, it gave 4 of 5 reported outcomes (3 of them inferred with DFT's help), but not the only one that was blocked, Au at bilayer silica. For K on graphene it gave a binding 46% (0.46 eV) stronger, and a height just over 7% lower, than those on graphite, against marks of 25% and 7%. It met our marks on 6 bond lengths in graphene's holes (1.2% off on average; 4 are EXAFS fits of N-doped carbon powders) and on adatoms' sites and magnetism (5 of 6 right, but not Co's site).", "known_errors": "The search can miss a lower path or minimum. A second one, with other random starts and twice the effort, moved 5 of 58 random cases' barriers by over 0.1 eV: one down by 0.4 eV (53%), and four up by 8 to 14%. Another learned potential led DFT to a barrier over 0.1 eV lower in 2 of 27 (by 4 to 5%), and to such a deeper minimum in 1 of 28 (by 7% of its binding). Cells about twice as large moved 10 barriers by 0.05 eV on average (1.5% of their mean, but 45% of the smallest), and their binding energies by up to 7%, though the cases that depend most on the k-mesh weren't among them. In 4 cases VASP, on the same structures, differed by up to 0.02 eV in the barrier (at most 8%) and up to 0.13 eV in the binding energy (29% of that one).", "definitions": "A minimum counts if the guest has pulled none of the sheet's atoms from its place and lies within 4.1 Å of the defect's axis, or else only where no other was found. A landing is the lowest such one that an atom dropped from that side relaxed into, which can lie within the sheet, or at which the proposed paths stopped at over 1.8 Å from the middle on that side, if the way from there has the same top. A barrier is the path's top over that landing, so it leaves out the energy to get away again afterwards. The binding energy is the free atom's and the empty sheet's, less that of the deepest minimum that counts, which needn't lie on the path. A height is over the sheet's middle plane, as that lies about the atom. The solid metal is hcp Co.", "empty_sheet": {"cell": "Pt16S30", "unstrained_lattice_constant_A": 3.524, "faces_are_alike": true, "widest_straight_channel_radius_to_the_nuclei_A": 1.9, "cell_moment_muB": {"r²SCAN+rVV10": 0.0, "HSE06+rVV10": 0.0, "rev-vdW-DF2": 0.0, "RPBE": 0.0}, "highest_filled_and_lowest_empty_level_from_the_upper_vacuum_eV": {"r²SCAN+rVV10": [-6.14, -5.29], "HSE06+rVV10": [-6.33, -5.17]}, "about": "This is the lowest form that was found from starts near the plain cut. One whose atoms have hopped to other sites could be lower.", "largest_move_as_the_opening_relaxed_A": 0.17}, "free_atom_moment_muB": {"r²SCAN+rVV10": 3.0, "HSE06+rVV10": 3.0, "rev-vdW-DF2": 3.0, "RPBE": 3.0}, "outcome": "In r²SCAN+rVV10 the cell's moment is 1 μB at the upper landing and 3 at the top, so the barrier assumes that the spin changes freely on the way.", "energies": {"barrier_from_above_eV": {"r²SCAN+rVV10": 0.68, "HSE06+rVV10": 0.45, "rev-vdW-DF2": 0.81, "RPBE": 0.59}, "binding_energy_eV": {"r²SCAN+rVV10": 4.22, "HSE06+rVV10": 3.73, "rev-vdW-DF2": 4.07, "RPBE": 3.24}, "top_over_the_free_atom_eV": {"r²SCAN+rVV10": -3.54, "HSE06+rVV10": -3.28, "rev-vdW-DF2": -3.26, "RPBE": -2.65}, "deepest_minimum_over_the_solid_metal_eV": {"r²SCAN+rVV10": 0.67}, "top_over_the_solid_metal_eV": {"r²SCAN+rVV10": 1.35}}, "agreement": {"barrier_from_above": "The 4 functionals span 0.36 eV (53% of r²SCAN+rVV10's value), and agree on the sign.", "binding_energy": "The 4 functionals span 0.98 eV (23% of r²SCAN+rVV10's value), and agree on the sign.", "top_over_the_free_atom": "The 4 functionals span 0.89 eV (25% of r²SCAN+rVV10's value), and agree on the sign."}, "rates": {"about": "log₁₀ of the passages a second of an atom at the upper landing, by Arrhenius's law with an assumed, and not calculated, attempt frequency of 10¹³ per second. It leaves out getting away on the far side, and the atom's leaving by easier ways.", "at_100_C": {"r²SCAN+rVV10": 3.8, "HSE06+rVV10": 6.9, "rev-vdW-DF2": 2.1, "RPBE": 5.0, "spread_in_decades": 4.9}, "at_400_C": {"r²SCAN+rVV10": 7.9, "HSE06+rVV10": 9.6, "rev-vdW-DF2": 6.9, "RPBE": 8.6, "spread_in_decades": 2.7}}, "landing_from_above": {"height_A": 1.33, "nearest_neighbours_A": {"Pt": [2.4, 2.41, 2.41]}, "guest_hirshfeld_moment_muB": 1.87, "guest_bader_charge_e": 0.58, "largest_move_of_a_sheet_atom_A": 0.14, "cell_moment_muB": {"r²SCAN+rVV10": 1.0, "HSE06+rVV10": 1.0, "rev-vdW-DF2": 1.0, "RPBE": 1.0}, "highest_filled_and_lowest_empty_level_from_the_upper_vacuum_eV": {"r²SCAN+rVV10": [-5.83, -5.05], "HSE06+rVV10": [-6.13, -4.94]}}, "top_of_the_path": {"height_A": 1.74, "nearest_neighbours_A": {"S": [2.21], "Pt": [2.36]}, "guest_hirshfeld_moment_muB": 2.46, "guest_bader_charge_e": 0.83, "sheet_bonds_opened": ["Pt–S from 2.41 to 3.47 Å"], "largest_move_of_a_sheet_atom_A": 0.63, "cell_moment_muB": {"r²SCAN+rVV10": 3.0, "HSE06+rVV10": 3.0, "rev-vdW-DF2": 3.0, "RPBE": 3.0}, "highest_filled_and_lowest_empty_level_from_the_upper_vacuum_eV": {"r²SCAN+rVV10": [-5.6, -5.07], "HSE06+rVV10": [-5.8, -4.78]}, "energy_of_bending_the_sheet_alone_eV": 1.3}, "lower_minimum_with_an_atom_of_the_sheet_out_of_its_place": {"under_the_deepest_that_counts_eV": 0.16, "height_A": 0.2, "from_the_axis_A": 1.96, "nearest_neighbours_A": {"S": [2.22, 2.25, 2.32, 2.34], "Pt": [2.37]}, "sheet_bonds_opened": ["Pt–S from 2.41 to 4.62 Å", "Pt–S from 2.41 to 3.35 Å", "Pt–S from 2.35 to 3.09 Å", "Pt–S from 2.35 to 3.20 Å"], "sheet_bonds_made": ["Pt–Pt from 3.18 to 2.54 Å", "Pt–Pt from 3.39 to 2.55 Å"]}, "path": {"about": "From above to below, in r²SCAN+rVV10, without the finer mesh. Energies count from the landing from above, and the images' include the smearing's entropy.", "steps": [{"minimum_eV": 0.0, "height_A": 1.33, "nearest_neighbours_A": {"Pt": [2.4, 2.41, 2.41]}}, {"hop": "climbed", "top_eV": 0.67, "images_height_A": [1.33, 1.37, 1.56, 1.59, 1.15], "images_eV": [0.08, 0.12, 0.5, 0.67, 0.3], "images_cell_moment_muB": [3.0, 3.0, 3.0, 3.0, 3.0]}, {"minimum_eV": 0.3, "height_A": 1.15, "nearest_neighbours_A": {"S": [2.2, 2.42, 2.48], "Pt": [2.44, 2.59, 2.66]}}, {"hop": "climbed", "top_eV": 0.69, "images_height_A": [1.15, 1.53, 1.74, 1.82, 1.4], "images_eV": [0.3, 0.56, 0.69, 0.53, 0.26], "images_cell_moment_muB": [3.0, 3.0, 3.0, 3.0, 3.0]}, {"minimum_eV": 0.26, "height_A": 1.4, "nearest_neighbours_A": {"S": [2.2, 2.2], "Pt": [2.37]}}, {"hop": "climbed", "top_eV": 0.32, "images_height_A": [1.4, 0.92, 0.65, 0.5, 0.35, 0.2], "images_eV": [0.26, 0.27, 0.32, 0.08, -0.12, -0.16], "images_cell_moment_muB": [3.0, 3.0, 3.0, 1.0, 1.0, 1.0]}, {"minimum_eV": -0.16, "height_A": 0.2, "nearest_neighbours_A": {"S": [2.22, 2.25, 2.32, 2.34], "Pt": [2.37]}}, {"hop": "a copy of another by symmetry", "top_eV": 0.61, "images_height_A": [0.23, 0.25, -0.23, -0.6, -1.05], "images_eV": [-0.14, 0.5, 0.61, 0.34, 0.15], "images_cell_moment_muB": [1.0, 3.0, 3.0, 3.0, 3.0]}, {"minimum_eV": 0.15, "height_A": -1.05, "nearest_neighbours_A": {"S": [2.16, 2.17, 2.33], "Pt": [2.51, 2.76, 2.79]}}, {"hop": "a copy of another by symmetry", "top_eV": 0.3, "images_height_A": [-1.05, -0.95, -1.01, -1.14, -1.4], "images_eV": [0.15, 0.2, 0.28, 0.3, 0.26], "images_cell_moment_muB": [3.0, 3.0, 3.0, 3.0, 3.0]}, {"minimum_eV": 0.26, "height_A": -1.4, "nearest_neighbours_A": {"S": [2.2, 2.2], "Pt": [2.37]}}, {"hop": "a copy of another by symmetry", "top_eV": 0.69, "images_height_A": [-1.4, -1.82, -1.74, -1.53, -1.15], "images_eV": [0.26, 0.53, 0.69, 0.56, 0.3], "images_cell_moment_muB": [3.0, 3.0, 3.0, 3.0, 3.0]}, {"minimum_eV": 0.3, "height_A": -1.15, "nearest_neighbours_A": {"S": [2.2, 2.42, 2.48], "Pt": [2.44, 2.59, 2.66]}}, {"hop": "a copy of another by symmetry", "top_eV": 0.67, "images_height_A": [-1.15, -1.59, -1.56, -1.37, -1.33], "images_eV": [0.3, 0.67, 0.5, 0.12, 0.08], "images_cell_moment_muB": [3.0, 3.0, 3.0, 3.0, 3.0]}, {"minimum_eV": 0.0, "height_A": -1.33, "nearest_neighbours_A": {"Pt": [2.4, 2.41, 2.41]}}], "crosses_this_far_from_the_axis_A": 2.0, "higher_paths_tops_eV": [0.81, 0.83]}, "structures": {"about": "Cartesian positions in Å, from r²SCAN+rVV10, of the guest and of 24 of the sheet's atoms about its way.", "cell": [[14.094, 0.0, 0.0], [-7.047, 12.206, 0.0], [0.0, 0.0, 16.0]], "empty": ["Pt -0.80 1.38 0.00", "Pt -2.62 4.54 0.00", "S -0.84 3.47 1.19", "S -2.58 2.47 -1.19", "Pt 0.80 -1.38 0.00", "S 2.58 -2.47 1.19", "S 0.84 -3.47 -1.19", "Pt 2.59 1.50 -0.08", "S 4.33 0.50 1.22", "S 2.55 -0.49 -1.29", "Pt 0.87 4.53 -0.05", "S 2.60 3.50 1.22", "S 0.85 2.45 -1.29", "S -0.89 5.57 -1.29", "Pt 4.35 -1.51 -0.05", "S 4.42 2.55 -1.22", "S 2.65 5.58 -1.25", "Pt -4.35 1.51 0.05", "S -2.55 0.49 1.29", "S -4.33 -0.50 -1.22", "S -4.38 3.56 1.29", "Pt -2.59 -1.50 0.08", "S -0.85 -2.45 1.29", "S -2.60 -3.50 -1.22"], "landing_from_above": ["Co 0.93 0.54 1.34", "Pt -0.88 1.46 0.05", "Pt -2.64 4.56 -0.01", "S -0.87 3.54 1.21", "S -2.68 2.53 -1.26", "Pt 0.83 -1.49 0.05", "S 2.63 -2.53 1.21", "S 0.85 -3.58 -1.26", "Pt 2.64 1.52 -0.03", "S 4.37 0.50 1.24", "S 2.56 -0.50 -1.24", "Pt 0.87 4.55 -0.03", "S 2.62 3.54 1.24", "S 0.85 2.46 -1.24", "S -0.89 5.58 -1.28", "Pt 4.37 -1.52 -0.03", "S 4.47 2.58 -1.28", "S 2.65 5.59 -1.25", "Pt -4.38 1.52 0.04", "S -2.60 0.50 1.29", "S -4.33 -0.50 -1.22", "S -4.39 3.56 1.27", "Pt -2.59 -1.49 0.08", "S -0.86 -2.51 1.29", "S -2.60 -3.50 -1.22"], "top_of_the_path": ["Co -0.17 1.75 1.60", "Pt -0.83 1.12 -0.58", "Pt -2.62 4.56 0.10", "S -0.82 3.86 1.55", "S -2.57 2.54 -1.20", "Pt 0.81 -1.38 -0.04", "S 2.63 -2.51 1.24", "S 0.85 -3.49 -1.21", "Pt 2.53 1.48 -0.04", "S 4.31 0.50 1.24", "S 2.56 -0.50 -1.28", "Pt 0.85 4.55 0.01", "S 2.57 3.49 1.26", "S 0.87 2.47 -1.38", "S -0.91 5.58 -1.21", "Pt 4.36 -1.51 -0.04", "S 4.40 2.53 -1.19", "S 2.62 5.54 -1.25", "Pt -4.34 1.53 0.03", "S -2.42 0.50 1.11", "S -4.34 -0.49 -1.26", "S -4.39 3.54 1.31", "Pt -2.59 -1.55 0.02", "S -0.85 -2.46 1.23", "S -2.61 -3.54 -1.25"]}, "run_times": ["relaxation with r²SCAN+rVV10 in our DFT code (3 atoms): 8 s on 8 vCPUs (AMD EPYC).", "starting structures, relaxed by the learned potential PET-MAD-S 1.6 (46 atoms): 41 s on 4 vCPUs (AMD EPYC).", "r²SCAN+rVV10 relaxations in our DFT code, with searches for lower electronic states, 30 runs (46 to 47 atoms): 76 to 1,081 s each on 16 vCPUs (AMD EPYC, Intel Xeon).", "a search for resting places and paths, by the learned potential PET-MAD-S 1.6 (47 atoms): 1,088 s on 8 vCPUs (AMD EPYC).", "r²SCAN+rVV10 climbing elastic band in our DFT code, with a search for lower electronic states at its top, 10 runs (47 atoms): 905 to 2,033 s each on 16 vCPUs (AMD EPYC, Intel Xeon).", "single points in our DFT code, with searches for lower electronic states, by r²SCAN+rVV10, rev-vdW-DF2, RPBE, 4 runs (1 to 47 atoms): 300 to 655 s each on 16 vCPUs (AMD EPYC).", "HSE06+rVV10 single point in our DFT code, started from r²SCAN+rVV10's, with searches for lower electronic states, 3 runs (1 to 47 atoms): 22 to 42 s each on one H200.", "HSE06+rVV10 single point in our DFT code, started from r²SCAN+rVV10's, with searches for lower electronic states (47 atoms): 47 s on one H100.", "single points in our DFT code, with searches for lower electronic states, by r²SCAN+rVV10 (46 atoms): 77 s on 16 vCPUs (AMD EPYC).", "r²SCAN+rVV10 relaxation of the solid metal in our DFT code (2 atoms): 17 s on 8 vCPUs (AMD EPYC)."]}